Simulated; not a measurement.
{"formula": "Mg3As2", "space_group": "Ia-3", "property": "lattice thermal conductivity", "of": {"temperature_K": 600}, "method": {"name": "the phonons' Boltzmann equation with three-phonon, four-phonon and isotope scattering, and wave-like tunnelling between branches, on forces from r²SCAN", "program": "The DFT code, phono3py 4.13 and FourPhonon 1.3, with our own scripts for the force constants and the isotopes' scattering", "known_error": "In our test of r²SCAN near 300 K on 44 crystals that are bonded in three dimensions, it lay typically 13% above single crystals' measured values and 50% above polycrystals', and one in ten was off by a factor of 2. Our tests used an earlier version of our scripts."}, "notes": ["The conductivity is a mean over directions, for the perfect lattice as it is at 0 K, whether or not that survives to this temperature.", "The force constants were fitted to the forces in 36 randomly displaced supercells, with Born charges found by perturbation theory with r²SCAN.", "The strongest bonds set the cubic forces' share, which says little of a loosely held atom.", "The carriers' medians are weighted by the heat that each mode carries, and that of the free path needn't be the product of the other two. These medians follow whichever modes still carry the heat, so more scattering can raise them.", "Branches are counted from the lowest at each wavevector.", "The phonons' mesh has 125 wavevectors, and a listed mode's share of the heat is that of all its equivalent wavevectors together. The modes nearest Γ also stand for the longer waves that the mesh misses, so their shares, and those of the lowest frequencies, depend on the mesh.", "Tunnelling between branches is in the conductivity, and is left out of the shares of the heat and of the medians.", "An element's sites are numbered in the order in which the structure lists them.", "Wavevectors q are in the reciprocal axes of the conventional cell.", "The remaining notes are on the crystal's structure and ground state.", "The gap in r²SCAN is typically 20 to 30% too narrow, by our tests."], "values": {"conductivity_W_per_m_K": null, "isotopically_pure_conductivity_W_per_m_K": null, "conductivity_in_100_nm_grains_W_per_m_K": 1.8, "frequency_below_which_heat_is_carried_in_100_nm_grains_cm-1": {"50%": 51, "90%": 118}, "percent_of_heat_by_the_lowest_three_branches_in_100_nm_grains": 60, "lattice_thermal_diffusivity_mm2_per_s": null, "isochoric_heat_capacity_MJ_per_m3_K": 1.72, "heat_carriers": null, "frequency_below_which_heat_is_carried_cm-1": {"50%": 41, "90%": 101}, "percent_of_heat_by_frequency_cm-1": {"0 to 40": 39, "40 to 60": 32, "60 to 80": 16, "80 to 100": 4, "100 to 120": 4, "120 to 140": 2, "over 140": 4}, "percent_of_heat_by_branch": {"1": 29, "2": 21, "3": 21, "4": 1, "5": 1, "6": 8, "7 to 120": 19}, "modes_that_carry_the_most_heat": [{"branch": 3, "at": "q = (1/5, 1/5, 0)", "equivalent_wavevectors": 12, "frequency_cm-1": 42, "speed_km_per_s": 5.2, "lifetime_ps": 15, "percent_of_heat": 14.8}, {"branch": 1, "at": "q = (1/5, 1/5, 0)", "equivalent_wavevectors": 12, "frequency_cm-1": 20, "speed_km_per_s": 2.6, "lifetime_ps": 57, "percent_of_heat": 13.7}, {"branch": 2, "at": "q = (1/5, 1/5, 0)", "equivalent_wavevectors": 12, "frequency_cm-1": 26, "speed_km_per_s": 3.4, "lifetime_ps": 22, "percent_of_heat": 8.9}, {"branch": 6, "at": "q = (2/5, 1/5, 1/5)", "equivalent_wavevectors": 24, "frequency_cm-1": 71, "speed_km_per_s": 4.4, "lifetime_ps": 7.1, "percent_of_heat": 7.3}, {"branch": 1, "at": "q = (2/5, 1/5, 1/5)", "equivalent_wavevectors": 24, "frequency_cm-1": 37, "speed_km_per_s": 2.8, "lifetime_ps": 15, "percent_of_heat": 6.2}, {"branch": 2, "at": "q = (2/5, 1/5, 1/5)", "equivalent_wavevectors": 24, "frequency_cm-1": 39, "speed_km_per_s": 2.6, "lifetime_ps": 12, "percent_of_heat": 4.1}, {"branch": 3, "at": "q = (2/5, 0, 0)", "equivalent_wavevectors": 6, "frequency_cm-1": 54, "speed_km_per_s": 4.7, "lifetime_ps": 12, "percent_of_heat": 4.1}, {"branch": 1, "at": "q = (2/5, 2/5, 0)", "equivalent_wavevectors": 12, "frequency_cm-1": 39, "speed_km_per_s": 2.3, "lifetime_ps": 17, "percent_of_heat": 2.2}], "heat_capacity_weighted_anharmonic_linewidth_percent_of_frequency": 2.6, "cubic_forces_at_classical_thermal_displacements_percent_of_harmonic": 28, "four_phonon_percent_of_heat_carrying_phonons_scattering": null, "tunnelling_percent_of_conductivity": null}, "structure": {"cell": {"a": 12.362}, "sites": [["Mg", "48e", 0.105, 0.1357, 0.6295], ["As", "8a", 0, 0, 0], ["As", "24d", 0.2722, 0, 0.25]], "relaxed_in": "r²SCAN", "starting_structure": "a calculated one from the Materials Project"}, "ground_state": {"method": "r²SCAN", "program": "dft", "energy_above_hull_meV_per_atom": 0, "magnetic_order": "none"}, "notes_on_the_results": {"notes": ["The isotopes' scattering is by Tamura's formula, with each atom's density of modes from our own sum over 8,333 wavevectors, in place of phono3py's widths. The Boltzmann equation's time includes two further solutions that were made as checks.", "The bulk crystal's conductivity isn't settled, since in the relaxation-time approximation it changes by 21% between a coarser mesh of phonons and this one. That goes for the figures that rest on it too, and the value in grains and the shares of the heat are only rough.", "The conductivity would be 8% higher without four-phonon scattering, and 1% higher in the relaxation-time approximation.", "Our own correction for the longest sound waves, which phono3py's mesh samples poorly, gives 17% of the conductivity.", "The grains' walls are taken to scatter every phonon. The conductivity in grains includes 0.44 W/(m K) of tunnelling, which was calculated again with the walls' scattering added to the modes' widths.", "Tunnelling isn't calculated again for the mean values without four-phonon scattering and with one isotope of each element, but is held at 0.44 W/(m K).", "By the fitted force constants, the lowest optical mode at Γ is 69 cm⁻¹, with 80% of its kinetic energy on As (66% on As1 and 14% on As2) and 20% on Mg; and the lowest mode of the waves that double the cell, at N, is 48 cm⁻¹, moving the atoms mostly across the wavevector, with 71% of its kinetic energy on As (49% on As2 and 21% on As1) and 29% on Mg. A mode can be low because its atoms are heavy, so these shares needn't show which atom is held most loosely.", "A separate calculation of its harmonic spectrum, by frozen waves, found no imaginary mode at its own wavevectors."]}, "run_times": {"this_property": ["Drawing of randomly displaced supercells: 3 s on 4 vCPUs (AMD EPYC).", "r²SCAN single point, 40 runs: from 19 s (120 atoms, 2 k-points) to 80 s (200 atoms, 2×2×2 k-mesh) on 16 vCPUs, summing to 25 min.", "r²SCAN DFPT permittivity and Born charges with their ground state (40 atoms, 3×3×3 k-mesh, further k-points of its own for the field's response): 42 s on 16 vCPUs (AMD EPYC).", "phono3py and FourPhonon, phonon Boltzmann transport with three-phonon scattering and randomly sampled four-phonon processes, after a fit of force constants to given forces (40 atoms, 125 three-phonon q-points): 5.6 min on 16 vCPUs (AMD EPYC).", "Together these used 8.4 vCPU-hours."]}}